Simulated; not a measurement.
{"reaction": "[Mg(iBu)2]2 → 2 Mg(iBu)2", "what": "Splitting the dimer of diisobutylmagnesium, in the gas", "ligands": {"iBu": "isobutyl"}, "about": "Each species is calculated as one uncharged molecule in vacuum, in its lowest form found, whatever its form in a real solid, liquid or vapour. Molecules are chosen to fill series, and some have never been made.", "series": ["Splitting the dimer of MgZ2, in the gas"], "method": {"program": "The DFT code, in Gaussian basis sets, with all electrons and scalar relativity (X2C).", "structures": "Shapes, conformers and spins were searched with the learned potential OrbMol-v2. The lowest few of each spin were then relaxed in PBE0-D3(BJ), which also gave the harmonic vibrations. That used x2c-TZVPPall on C and H, and the energies' basis on other atoms.", "energies": "Single points on those structures, each with a search for lower electronic states, in x2c-TZVPPall (quadruple zeta from K on) with added diffuse functions, and with no counterpoise correction. Open shells are unrestricted, and so is a singlet where that lowers it. Each species has the spin that is lowest in ωB97M-V, which is the main method. ωB97M(2) is a double hybrid.", "thermal_terms": "An ideal gas at 1 bar, of rigid rotors with PBE0-D3(BJ)'s unscaled harmonic vibrations. The entropy of modes under about 100 cm⁻¹ is damped by Grimme's formula. Only one conformer counts, so entropies and free energies of floppy molecules are rough. All the methods share these terms, and the spin–orbit shift.", "charges_and_bond_orders": "Intrinsic charges and spin populations come from the DFT code's own form of intrinsic atomic orbitals, and bond orders are Wiberg–Mayer indices in similar orbitals.", "spin_orbit_coupling": "Only degenerate radicals' first-order lowering is counted, from their PBE0 orbitals, or for a free atom from the DFT code's built-in PBE atom."}, "check_against_measurements": "This reaction counts as unchecked, as the check had too few cases like it. On 20 measured enthalpies of splitting dimers (halides of Li, Na, K, Al, Ga, In, Sn and Fe, and Al2Me6), ωB97M-V is off by a mean of 5 kJ/mol (3.1%), and passes the marks that were set beforehand.", "check_of_the_search": "Of 139 random reactions that were searched again, with 2.5 times the effort and other random starts, 0 of 263 species and 2 of 32 saddles came out over 4 kJ/mol lower. The largest fall in a barrier was 41 kJ/mol (13%). The reaction enthalpies moved by a mean of 0.1 kJ/mol (0.04%). That leaves out 1 whose repeat hadn't ended.", "products_less_reactants": {"enthalpy_at_298_K_kJ_per_mol": {"ωB97M-V": 105.1, "PBE0-D3(BJ)": 113.1, "r²SCAN-D4": 115.9, "ωB97M(2)": 99.6}, "agreement": "The 4 values agree on its sign. They span 16 kJ/mol, or 15% of ωB97M-V's.", "its_parts_kJ_per_mol": {"ωB97M-V electronic energy": 111.0, "spin–orbit shift": 0.0, "PBE0-D3(BJ) zero-point energy": -5.5, "heating to 298 K": -0.4}, "PBE0-D3(BJ)_entropy_at_298_K_J_per_mol_K": 197, "ωB97M-V_Gibbs_energy_at_1_bar_kJ_per_mol": {"298 K": 46, "500 K": 5, "700 K": -35}, "D3(BJ)_dispersion's_part_of_PBE0's_value_kJ_per_mol": 35.1}, "ceilings_on_the_rate": {"method": "A rough ceiling, as no path was searched: the equilibrium constant, times the rate at which the two products would rejoin if every collision of hard spheres 5 Å across did so, and at most kT/h. A barrier to rejoining, a change of spin or the need to line up makes the real rate lower, perhaps by powers of ten. It's the forward rate alone, in the high-pressure limit, so a small molecule at a reactor's pressure can be far slower, and a surface far faster. The rates aren't checked against measurements, and an error of 10 kJ/mol changes one 8-fold at 300 °C. The methods share their entropies, whose error can be tenfold too, and isn't in the spread.", "200 °C": {"log10_of_the_rate_per_s": {"ωB97M-V": 8.2, "PBE0-D3(BJ)": 7.3, "r²SCAN-D4": 7.0, "ωB97M(2)": 8.8}, "spread_across_methods_in_powers_of_ten": 1.8, "in_ωB97M-V": {"set_by": "the products' parting", "ΔH_kJ_per_mol": 103, "log10_of_the_prefactor_of_exp(−ΔH/RT)_per_s": 19.5}}, "300 °C": {"log10_of_the_rate_per_s": {"ωB97M-V": 10.2, "PBE0-D3(BJ)": 9.5, "r²SCAN-D4": 9.2, "ωB97M(2)": 10.7}, "spread_across_methods_in_powers_of_ten": 1.5, "in_ωB97M-V": {"set_by": "the products' parting", "ΔH_kJ_per_mol": 101, "log10_of_the_prefactor_of_exp(−ΔH/RT)_per_s": 19.4}}, "400 °C": {"log10_of_the_rate_per_s": {"ωB97M-V": 11.6, "PBE0-D3(BJ)": 11.0, "r²SCAN-D4": 10.8, "ωB97M(2)": 12.0}, "spread_across_methods_in_powers_of_ten": 1.3, "in_ωB97M-V": {"set_by": "the products' parting", "ΔH_kJ_per_mol": 100, "log10_of_the_prefactor_of_exp(−ΔH/RT)_per_s": 19.3}}}, "species": [{"species": "[Mg(iBu)2]2", "name": "diisobutylmagnesium dimer", "formula": "C16H36Mg2", "spin": "singlet", "starts_relaxed": {"by the learned potential": 128, "by DFT, until clearly higher": 2}, "in_PBE0-D3(BJ)": {"bonds_to_the_centre": [{"ligand": "iBu", "count": 2, "binds": "bridging", "distances_Å": {"Mg–C": [2.259, 2.276]}, "sum_of_those_bonds'_orders": 0.39, "ligand's_intrinsic_charge_e": -0.74}, {"ligand": "iBu", "count": 2, "distances_Å": {"Mg–C": 2.1}, "bond_order": 0.47, "relaxed_force_constant_N_per_m": 154, "ligand's_intrinsic_charge_e": -0.7}], "angles_degrees": {"C–Mg–C": [107, 123, 129]}, "distance_between_the_centres_Å": 2.71, "bond_order_between_the_centres": 0.03, "centre's_charge_e": {"intrinsic": 1.43, "Bader": 1.62}, "dipole_moment_D": 1.6, "highest_filled_level_eV": -5.95, "orbital_gap_eV": 5.38, "zero_point_energy_kJ_per_mol": 1264.8, "entropy_at_298_K_J_per_mol_K": 740, "strongest_harmonic_infrared_bands_[cm⁻¹,km/mol]": [[606, 218], [3000, 184], [3010, 200], [3078, 155], [3088, 236]], "atoms_Å": "Mg 0.000 0.000 0.000; C 0.155 -2.779 1.304; C -0.186 -3.145 -0.133; C -1.642 -3.576 -0.231; C 0.110 -1.978 -1.086; H -0.495 -1.974 1.673; H 0.009 -3.624 1.981; H 1.189 -2.442 1.404; H 0.430 -4.013 -0.402; H -1.854 -4.442 0.399; H -1.925 -3.831 -1.255; H -2.308 -2.772 0.115; H 1.185 -1.740 -1.023; H 0.033 -2.348 -2.121; C 2.510 3.059 2.050; C 1.545 2.413 1.060; C 1.977 2.731 -0.365; C 1.409 0.904 1.268; H 2.575 4.143 1.914; H 2.200 2.864 3.079; H 3.514 2.643 1.924; H 0.563 2.882 1.217; H 2.089 3.805 -0.532; H 2.938 2.256 -0.585; H 1.254 2.361 -1.102; H 2.398 0.442 1.134; H 1.143 0.702 2.315; Mg -1.783 -0.943 -1.809; C -4.082 0.173 -0.060; C -2.962 1.149 0.266; C -2.426 0.884 1.664; C -1.839 1.076 -0.777; H -3.732 -0.867 0.008; H -4.914 0.262 0.642; H -4.475 0.325 -1.068; H -3.401 2.156 0.270; H -3.200 0.998 2.426; H -1.604 1.557 1.920; H -2.057 -0.148 1.750; H -2.254 1.359 -1.758; H -1.142 1.910 -0.588; C -1.481 -1.245 -5.199; C -2.574 -2.115 -4.596; C -2.050 -3.520 -4.343; C -3.141 -1.488 -3.325; H -1.109 -1.646 -6.146; H -1.839 -0.229 -5.380; H -0.622 -1.178 -4.517; H -3.366 -2.204 -5.355; H -1.692 -3.991 -5.263; H -1.212 -3.503 -3.638; H -2.826 -4.160 -3.917; H -3.671 -0.561 -3.590; H -3.915 -2.144 -2.904"}}, {"species": "Mg(iBu)2", "name": "diisobutylmagnesium", "formula": "C8H18Mg", "spin": "singlet", "starts_relaxed": {"by the learned potential": 32, "by DFT, until clearly higher": 3}, "in_PBE0-D3(BJ)": {"bonds_to_the_centre": [{"ligand": "iBu", "count": 2, "distances_Å": {"Mg–C": 2.11}, "bond_order": 0.48, "relaxed_force_constant_N_per_m": 146, "ligand's_intrinsic_charge_e": -0.67}], "angles_degrees": {"C–Mg–C": [180]}, "centre's_charge_e": {"intrinsic": 1.33, "Bader": 1.53}, "dipole_moment_D": 0.27, "highest_filled_level_eV": -5.86, "orbital_gap_eV": 5.41, "zero_point_energy_kJ_per_mol": 629.6, "entropy_at_298_K_J_per_mol_K": 468, "strongest_harmonic_infrared_bands_[cm⁻¹,km/mol]": [[615, 77], [3002, 168], [3012, 116], [3081, 245], [3115, 106]], "atoms_Å": "Mg 0.000 0.000 0.000; C -1.188 -2.684 1.677; C -1.493 -1.322 2.283; C -0.383 -0.908 3.237; C -1.715 -0.269 1.199; H -1.083 -3.458 2.442; H -0.243 -2.658 1.116; H -1.972 -2.995 0.984; H -2.408 -1.436 2.884; H 0.578 -0.837 2.709; H -0.585 0.069 3.682; H -0.250 -1.629 4.048; H -2.564 -0.559 0.567; H -2.002 0.684 1.659; C 1.776 -2.132 -1.944; C 2.558 -1.000 -1.294; C 3.070 -1.429 0.072; C 1.716 0.271 -1.198; H 0.910 -2.410 -1.329; H 2.384 -3.032 -2.066; H 1.400 -1.841 -2.928; H 3.441 -0.815 -1.925; H 3.719 -2.306 0.009; H 3.630 -0.627 0.557; H 2.235 -1.696 0.735; H 1.418 0.598 -2.202; H 2.322 1.089 -0.788"}}], "notes_on_the_results": {"remarks": ["The dimer is bridged by 2 iBu."]}, "run_times": ["search over shapes, conformers and spins, with the learned potential OrbMol-v2, 2 runs (27 to 54 atoms): 163 to 2,189 s each on 4 vCPUs (AMD EPYC).", "PBE0-D3(BJ) relaxations and vibrations, in the DFT code (54 atoms): 838 s on 32 vCPUs (Intel Xeon).", "single points in four functionals, with PBE0's charges and bond orders, in the DFT code (54 atoms): 450 s on 32 vCPUs (Intel Xeon).", "PBE0-D3(BJ) relaxations and vibrations, in the DFT code (27 atoms): 285 s on 8 vCPUs (AMD EPYC).", "single points in four functionals, with PBE0's charges and bond orders, in the DFT code (27 atoms): 204 s on 8 vCPUs (AMD EPYC)."]}